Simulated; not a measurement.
{"property": "XPS core-level shifts at a defect", "host": "α-Al₂O₃", "formula": "Al2O3", "space_group": "R-3c", "defect": "F on a site of O next to a vacancy of O", "symbol": "F_O–v_O(+1)", "charge": 1, "series": ["Core-level shifts of F in α-Al₂O₃", "Core-level shifts of the host's atoms around a guest on a site of O next to a vacancy of O in α-Al₂O₃"], "method": "Every value is calculated by DFT, and not measured, in the plane-wave PAW program VASP 6.6.1. The cell has 190 sites, on a lattice from r²SCAN in our DFT code, with one mean-value k-point, a cutoff of 410 eV and the PAW files Al_GW, F and O. The start is the lowest state of this charge in an earlier search of many sites, shapes and spins, in r²SCAN and HSE06. Its relaxation is in the meta-GGA r²SCAN, as a closed shell. That state's bonds, charges and core levels are used to choose at most three atoms, within 5.5 Å of the defect. On that structure, r²SCAN, the screened hybrid HSE06 and the GGA PBEsol give each one's binding energy as the difference of two total energies (ΔSCF), without and with a whole core hole. Its electron leaves the cell, the valence electrons relax, and the atoms and the other core electrons are held. The hole has no spin, and there is no spin–orbit coupling. Such an energy holds a constant of the PAW file, so only its shift is given, from a reference in the same supercell. Our own code aligns each cell with the perfect one by its far atoms' core levels, and takes out the potential of a charged defect's images, as Kumagai and Oba's point charges (Phys. Rev. B 89, 195205) in the crystal's calculated static permittivity. Bader charges are from critic2, with the smooth valence density summed in the whole density's basins, so they can differ from all-electron ones. The warm-ups start from neutral atoms' density, which in a charged cell draws a harmless warning from VASP's mixer (BRMIX).", "definitions": "A positive shift is to a higher binding energy. It's that between two peaks of one sample, with one Fermi level, in the limit of few defects. A defect that moves the Fermi level also moves all the peaks together, which isn't counted. A charged defect's own potential is counted, with no screening by free carriers or by a nearby defect of the other sign. The initial-state part is from the Kohn–Sham core level in the ground state, and the screening part is the rest, which is negative where the electrons screen the hole better than at the reference. The final state is the one that an SCF with a closed shell reached, and there are no satellites, widths or intensities. Few atoms lie beside a dilute defect, so a shift doesn't show that its peak could be seen. A small v is a vacancy.", "lab_check": "This method missed its lab check, whose mark was a mean miss of 25%. On 36 shifts of a host's atom with one or two known bonds changed, r²SCAN's mean miss was 0.63 eV, or 56% of the measured shifts' mean size (59% in HSE06 and 52% in PBEsol). Of the 34 that were measured at 0.3 eV or more, it gave 33 the right sign and 1 almost no shift, but it gave the smaller shift of Si–H in silicon the wrong sign. All are lines of O, C, Si, Ge or As, so no metal's line was checked, and none was measured at a lone defect in a bulk crystal. They are of the same bond at a surface, at an interface or in a film, where its strain, screening and charge differ. Our shift was too large in 13 of the 14 where our defect was charged (mostly O–H), and too small in 15 of the 22 where it was neutral. On 6 shifts between two forms of a guest, mostly in heavily doped or implanted samples, r²SCAN's mean miss was 2.55 eV (89%), with every sign right. Most of that miss is from two shifts in SiO₂ between forms of opposite charge, which it made about 2.5 times too large.", "known_error": "In our tests in r²SCAN, a cell about twice as large moved 35 shifts at 16 charged defects by a mean 0.02 eV (1.5% of their mean size) and at most 0.08, and 12 shifts at 6 neutral ones by a mean 0.04 eV (6%) and at most 0.15, at a deep defect in silicon. A cutoff of 600 eV with harder PAW files for the light elements moved 20 shifts by a mean 0.01 eV (0.7%). Like atoms' core levels in the perfect cells differ by up to 0.04 eV, and mostly by under 0.01, so a shift of under 0.1 eV means little. Searching 61 defects again, with three times the random moves, found a lower state at 7 of their 183 stable charges (4%).", "notes": ["In our tests on a few gas molecules, the frozen core of this PAW file for Al put two Al 2p shifts a mean 0.15 eV (12%) off all-electron ΔSCF's in PySCF."], "lines": [{"line": "F 1s", "atom": "F1", "which": "the defect's own F", "neighbours_in_r²SCAN": "4 Al at 1.92 to 2.17 Å", "Bader_charge_in_r²SCAN_e": -0.95, "against": "the line of F_O(+1) in the same crystal", "shift_eV": {"r²SCAN": -0.25, "HSE06": -0.25, "PBEsol": -0.23}, "agreement_between_methods": "The three methods agree on the sign. They span 0.02 eV, or 8% of their mean size.", "parts_in_r²SCAN_eV": {"initial_state": -0.1, "screening": -0.15}, "alignment_and_images_included_in_r²SCAN_eV": -0.04, "reference_sites_in_r²SCAN": [{"neighbours": "4 Al at 1.94 to 2.18 Å", "Bader_charge_e": -0.94}]}, {"line": "Al 2p", "atom": "Al2", "which": "the Al whose bonds the defect changes most, or one of several such, which is on or near a site of its own, 1.7 Å from the nearest part of the defect", "neighbours_in_r²SCAN": "4 O at 1.85 to 2.04 Å and 1 F at 1.99 Å", "Bader_charge_in_r²SCAN_e": 1.63, "against": "the line of Al in the perfect crystal", "shift_eV": {"r²SCAN": 0.12, "HSE06": 0.17, "PBEsol": 0.19}, "agreement_between_methods": "The three methods agree on the sign. They span 0.07 eV, or 44% of their mean size.", "parts_in_r²SCAN_eV": {"initial_state": 0.72, "screening": -0.6}, "alignment_and_images_included_in_r²SCAN_eV": 0.3, "reference_sites_in_r²SCAN": [{"neighbours": "6 O at 1.86 to 1.97 Å", "Bader_charge_e": 2.51}]}, {"line": "O 1s", "atom": "O12", "which": "of the O at and around the defect, the one with the largest initial-state shift, which is on or near a site of its own, 2.6 Å from the nearest part of the defect", "neighbours_in_r²SCAN": "4 Al at 1.88 to 1.96 Å", "Bader_charge_in_r²SCAN_e": -1.68, "against": "the line of O in the perfect crystal", "shift_eV": {"r²SCAN": 0.5, "HSE06": 0.5, "PBEsol": 0.48}, "agreement_between_methods": "The three methods agree on the sign. They span 0.02 eV, or 4% of their mean size.", "parts_in_r²SCAN_eV": {"initial_state": 0.67, "screening": -0.17}, "alignment_and_images_included_in_r²SCAN_eV": 0.29, "reference_sites_in_r²SCAN": [{"neighbours": "4 Al at 1.86 to 1.97 Å", "Bader_charge_e": -1.67}]}], "structure_in_r²SCAN": {"shape": "One F lies on a 4-fold site of O, with 4 Al at 1.92 to 2.17 Å. A 4-fold site of O is empty, 2.89 Å from the F.", "largest_force_eV_per_Å": 0.02, "triplet_above_the_closed_shell_at_this_structure_and_k_point_eV": 3.97, "nearest_and_most_shifted_atoms": {"columns": "atom, x, y and z (Å from the defect's middle), Bader charge (e), and initial-state shift (eV; Al 2p, F 1s and O 1s) from its own site in the perfect crystal, or for one of the defect's own atoms from its reference", "rows": ["F1 1.272 -0.686 -0.002 -0.95 -0.10", "Al2 -0.515 -0.612 0.863 +1.63 +0.72", "Al3 -0.383 1.974 -0.787 +2.02 +0.46", "Al4 2.075 -2.169 -0.922 +2.51 +0.69", "Al5 -2.756 0.677 -1.335 +2.46 +0.34", "Al6 -2.787 0.703 1.350 +2.45 +0.33", "Al7 2.085 0.754 -1.396 +2.51 +0.68", "Al8 2.070 0.762 1.402 +2.51 +0.68", "O9 -3.438 1.935 0.005 -1.70 +0.53", "O10 -3.446 -0.567 0.007 -1.70 +0.50", "O11 3.444 0.666 -0.007 -1.67 +0.61", "O12 1.317 1.884 0.013 -1.68 +0.67", "O13 -1.802 2.033 -2.150 -1.70 +0.45", "O14 2.748 -0.802 -2.142 -1.67 +0.56", "O15 -1.844 -0.664 2.189 -1.70 +0.57", "O16 0.389 0.574 2.142 -1.68 +0.60"]}, "references": {"F_O(+1)": "One F lies on a 4-fold site of O, with 4 Al at 1.94 to 2.18 Å."}, "primitive_cell_Å": ["-4.7596 0.0000 0.0000", "2.3798 -4.1219 0.0000", "-2.3798 1.3740 4.3321"], "supercell_matrix": [[-2, -3, -1], [0, 2, -1], [3, 0, -1]], "nearest_image_Å": 12.7}, "run_times": ["r²SCAN relaxation in VASP, with core levels and a triplet's single point, 2 runs (189 to 190 atoms): 433 to 535 s each on 16 vCPUs (AMD EPYC).", "r²SCAN relaxation of the perfect cell in VASP, with core levels and Bader charges (190 atoms): 284 s on 16 vCPUs (AMD EPYC).", "r²SCAN single point in VASP, and its Bader charges in critic2, 3 runs (189 to 190 atoms): 167 to 226 s each on 16 vCPUs (AMD EPYC, Intel Xeon).", "r²SCAN single points without a core hole and with each, in VASP, from a semilocal warm-up, 4 runs (189 to 190 atoms): 305 to 933 s each on 16 vCPUs (AMD EPYC).", "HSE06 single point without a core hole, in VASP, from a semilocal warm-up, 3 runs (189 to 190 atoms): 828 to 1,260 s each on 16 vCPUs (AMD EPYC, Intel Xeon).", "HSE06 single point with a core hole, in VASP, from a semilocal warm-up, 6 runs (189 to 190 atoms): 1,090 to 1,503 s each on 16 vCPUs (AMD EPYC, Intel Xeon).", "PBEsol single points without a core hole and with each, in VASP, from a semilocal warm-up, 4 runs (189 to 190 atoms): 177 to 314 s each on 16 vCPUs (AMD EPYC).", "PBEsol single point without a core hole, in VASP, from a semilocal warm-up (190 atoms): 63 s on 16 vCPUs (Intel Xeon)."]}